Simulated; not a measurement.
{"formula": "Ca3LaMg8", "space_group": "R3m", "property": "electric field gradients and quadrupole couplings", "method": {"name": "r²SCAN", "program": "dft", "known_error": "In our tests on 74 crystals, 83 quadrupole couplings of various elements lay typically 10% from the measured ones, and within 25% four times in five, though small ones can be far off."}, "notes": ["The gradients are for atoms at rest. Vzz is the tensor's principal value of largest size. A coupling is the size of eQVzz/h, for the isotope's tabulated quadrupole moment Q (Stone, IAEA, INDC(NDS)-0833, 2021). A site's number counts its element's sites in the structure's order."], "caution": "Some of these results are doubtful; see the notes after them.", "values": {"sites": {"Ca1": {"Vzz_1e21_V_per_m2": 0.08, "asymmetry": 0.0, "isotope": "43Ca", "quadrupole_coupling_size_MHz": 0.075, "highest_NQR_line_MHz": 0.016}, "Ca2": {"Vzz_1e21_V_per_m2": 0.23, "asymmetry": 0.0, "isotope": "43Ca", "quadrupole_coupling_size_MHz": 0.227, "highest_NQR_line_MHz": 0.049}, "Ca3": {"Vzz_1e21_V_per_m2": -0.22, "asymmetry": 0.0, "isotope": "43Ca", "quadrupole_coupling_size_MHz": 0.215, "highest_NQR_line_MHz": 0.046}, "La": {"Vzz_1e21_V_per_m2": -1.9, "asymmetry": 0.0, "Vzz_axis": "along c (towards a neighbouring Ca)", "isotope": "139La", "quadrupole_coupling_size_MHz": 9.45, "highest_NQR_line_MHz": 2.03}, "Mg1": {"Vzz_1e21_V_per_m2": 0.27, "asymmetry": 0.0, "isotope": "25Mg", "quadrupole_coupling_size_MHz": 1.28, "highest_NQR_line_MHz": 0.384}, "Mg2": {"Vzz_1e21_V_per_m2": -0.04}, "Mg3": {"Vzz_1e21_V_per_m2": -0.3, "asymmetry": 0.57, "isotope": "25Mg", "quadrupole_coupling_size_MHz": 1.45, "highest_NQR_line_MHz": 0.412}, "Mg4": {"Vzz_1e21_V_per_m2": -0.33, "asymmetry": 0.5, "isotope": "25Mg", "quadrupole_coupling_size_MHz": 1.59, "highest_NQR_line_MHz": 0.456}}}, "structure": {"cell": {"a": 6.213, "c": 30.511}, "sites": [["Ca", "3a", 0, 0, 0], ["Ca", "3a", 0, 0, 0.1253], ["Ca", "3a", 0, 0, 0.4999], ["La", "3a", 0, 0, 0.6243], ["Mg", "3a", 0, 0, 0.3122], ["Mg", "3a", 0, 0, 0.8121], ["Mg", "9b", 0.167, 0.833, 0.3957], ["Mg", "9b", 0.1671, 0.8329, 0.8958]], "relaxed_in": "r²SCAN", "starting_structure": "a calculated one from the Alexandria database"}, "ground_state": {"method": "r²SCAN", "program": "dft", "energy_above_hull_meV_per_atom": 4, "magnetic_order": "none"}, "notes_on_the_results": {"notes": ["At Ca1, Ca2, Ca3, Mg1, Mg2, Mg3 and Mg4, a coarser mesh of k-points may change the gradient by up to a quarter, or by 0.04 × 10²¹ V/m² where it is small.", "At Mg2 the asymmetry comes out as 0.00, and 25Mg's coupling and highest NQR line as 0.181 and 0.054 MHz. Only Vzz is given as a value, and it shows only that the gradient is near zero, since in a metal so small a one may be mostly the k-mesh's noise."]}, "run_times": {"this_property": ["r²SCAN single point with electric field gradients (12 atoms, 500 k-points): 16 s on 16 vCPUs (AMD EPYC).", "r²SCAN single point with electric field gradients (12 atoms, 256 k-points): 26 s on 4 vCPUs (AMD EPYC).", "Together these used 6.0 vCPU-minutes."]}}